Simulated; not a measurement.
{"formula": "BaCu2O2", "space_group": "I4_1/amd", "property": "band gap", "method": {"name": "HSE06, without phonons or spin–orbit coupling, but for the values that name the coupling", "program": "dft", "known_error": "In our tests on 80 compounds of Cu or Ag, HSE06 missed the measured gap by 0.35 eV on average, and was usually too narrow."}, "values": {"band_gap_eV": 2.58, "gap_type": "direct", "valence_top_at": "Γ", "conduction_bottom_at": "Γ", "least_direct_gap_eV": 2.58, "band_gap_with_spin_orbit_eV": 2.55}, "structure": {"origin_choice": 2, "cell": {"a": 5.729, "c": 10.034}, "sites": [["Ba", "4a", 0, 0.75, 0.125], ["Cu", "8d", 0, 0, 0.5], ["O", "8e", 0, 0.25, 0.1372]], "relaxed_in": "r²SCAN", "starting_structure": "a measured one from the Crystallography Open Database"}, "ground_state": {"method": "r²SCAN", "program": "dft", "energy_above_hull_meV_per_atom": 0, "band_gap_eV": 1.58, "magnetic_order": "none"}, "notes_on_the_results": {"notes": ["The gap with spin–orbit coupling is HSE06's, less the 0.03 eV that the coupling takes from the gap in r²SCAN on this structure."]}, "run_times": {"this_property": ["HSE06 single point (10 atoms, 75 k-points): 13 s on 16 vCPUs (AMD EPYC).", "r²SCAN+SOC single point with band energies (10 atoms, 75 k-points, with a search for the band edges): 40 s on 16 vCPUs (AMD EPYC).", "Together these used 14 vCPU-minutes.", "Of these, the runs added for a study of the band edges with spin–orbit coupling used 11 vCPU-minutes."]}}